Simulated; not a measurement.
{"formula": "GeTa(PO4)3", "space_group": "R3c", "property": "effective masses", "method": {"name": "r²SCAN without spin–orbit coupling or phonons, as the bare bands' conductivity masses, averaged over each edge's carriers at 300 K", "program": "The DFT code and BoltzTraP2 26.3.1"}, "notes": ["A carrier's mass is the harmonic mean over directions.", "The distance to the next band is the least at one k-point, among the states within 0.1 eV of the edge.", "A density-of-states mass gives the effective density of states at 300 K, and can lie under the conductivity mass where a band isn't parabolic.", "Spin–orbit coupling on its heavy atoms can change the masses markedly.", "The remaining notes are on the crystal's structure and ground state.", "In a wide-gap oxide of Ti, V, Nb, Ta, Mo or W, the gap in r²SCAN is typically 0 to 15% below the measured edge of absorption, by our tests.", "With spin–orbit coupling a gap in r²SCAN is usually too narrow, so it needn't be nearer the real one than the gap without."], "caution": "Some of these results are doubtful; see the notes after them.", "structure": {"cell": {"a": 8.468, "c": 21.716}, "sites": [["Ge", "6a", 0, 0, -0.0006], ["Ta", "6a", 0, 0, 0.2163], ["P", "18b", 0.0222, 0.2925, 0.104], ["O", "18b", 0.0166, 0.2038, 0.7625], ["O", "18b", 0.0516, 0.2049, 0.0472], ["O", "18b", 0.1608, 0.4727, 0.8279], ["O", "18b", 0.1923, 0.4747, 0.1133]], "relaxed_in": "r²SCAN", "starting_structure": "a calculated one from the Materials Project"}, "values": {"electron_mass_mₑ": 3.1, "electron_masses_by_direction_mₑ": {"in the ab plane": 3.2, "along c": 3.0}, "electron_density_of_states_mass_mₑ": 7.2, "effective_density_of_conduction_states_at_300_K_per_cm3": 4.8e+20, "conduction_bottom_at": "Γ", "distance_to_the_next_conduction_band_eV": 0.07, "hole_mass_mₑ": 3.1, "hole_masses_by_direction_mₑ": {"in the ab plane": 2.6, "along c": 5.7}, "hole_density_of_states_mass_mₑ": 2.8, "effective_density_of_valence_states_at_300_K_per_cm3": 1.2e+20, "valence_top_at": "Γ", "distance_to_the_next_valence_band_eV": 0.07}, "ground_state": {"method": "r²SCAN", "program": "dft", "energy_above_hull_meV_per_atom": 0, "magnetic_order": "none"}, "notes_on_the_results": {"on_the_method": {"known_error": "We have no test on bands as narrow as its electrons' and holes', whose masses depend strongly on the functional, and whose real carriers often hop as small polarons."}}, "run_times": {"this_property": ["r²SCAN single point with band energies, 5 runs (34 atoms, 3×3×3 k-mesh): from 14 s (bands at 19 k-points) to 92 s (bands at 320 k-points) on 16 vCPUs, summing to 5.4 min.", "BoltzTraP2, band interpolation and Boltzmann transport (34 atoms, 12 bands, 323 irreducible k-points): 5 s on 4 vCPUs (AMD EPYC).", "Together these used 87 vCPU-minutes."]}}